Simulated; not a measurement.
{"formula": "Ti8PdSi2Bi4", "space_group": "I-42m", "property": "electric field gradients and quadrupole couplings", "method": {"name": "r²SCAN", "program": "our DFT code", "known_error": "In our tests on 74 crystals, none a known magnet or with a U, 83 quadrupole couplings lay typically 10% from the measured ones, but small ones can be far off, and in four salts with nearly degenerate d orbitals Fe's Mössbauer splittings were mostly 1.6 to 3 times too large."}, "notes": ["The gradients are for atoms at rest. Vzz is the tensor's principal value of largest size. A coupling is the size of eQVzz/h, for the isotope's tabulated quadrupole moment Q (Stone, IAEA, INDC(NDS)-0833, 2021, and for Bi arXiv:2503.19488). The gradients are calculated with harder PAW data than usual, which can change the gradients at elements other than Bi by about a tenth.", "Spin–orbit coupling is left out, which can move the gradients at and beside Bi. In our tests it moved some heavy elements' by next to nothing, and Bi's in Bi₂Se₃ by over half.", "The gradient at Pd is what is left of large parts that cancel. In our repeats of gradients over 0.3 × 10²¹ V/m² that passed our other checks, our DFT code's and VASP's sizes differed by over a quarter at 3 of 36 sites of Pd and 12 of 55 of Pt.", "The gradients are those of the magnetic state, whose order, uneven filling of the orbitals or slight distortion can give a site a gradient or an asymmetry that the structure's symmetry forbids. Where it makes a site's atoms differ, the largest is given. An NQR line leaves out the hyperfine field of that order, which would split it."], "caution": "Some of these results are doubtful; see the notes after them.", "structure": {"cell": {"a": 10.573, "c": 5.028}, "sites": [["Ti", "16j", 0.0758, 0.3, 0.2434], ["Pd", "2a", 0, 0, 0], ["Si", "4c", 0, 0.5, 0], ["Bi", "8i", 0.1526, 0.1526, 0.718]], "relaxed_in": "r²SCAN", "starting_structure": "a calculated one, made by putting other elements into a structure from the Materials Project or the Crystallography Open Database and relaxing it with the learned potential PET-OMat"}, "values": {"sites": {"Ti": {"Vzz_1e21_V_per_m2": -1.91, "asymmetry": 0.88, "isotope": "49Ti", "quadrupole_coupling_size_MHz": 11.4, "highest_NQR_line_MHz": 2.24}, "Pd": {"Vzz_1e21_V_per_m2": -0.15, "asymmetry": 0.0, "isotope": "105Pd", "quadrupole_coupling_size_MHz": 2.46, "highest_NQR_line_MHz": 0.738}, "Si": {"Vzz_1e21_V_per_m2": 3.44, "asymmetry": 0.18}, "Bi": {"Vzz_1e21_V_per_m2": -15.2, "asymmetry": 0.89, "Vzz_axis": "at right angles to c", "isotope": "209Bi", "quadrupole_coupling_size_MHz": 155, "highest_NQR_line_MHz": 24.1}}}, "ground_state": {"method": "r²SCAN", "program": "our DFT code", "energy_above_hull_meV_per_atom": 38, "magnetic_order": "antiferromagnetic"}, "notes_on_the_results": {"notes": ["By Löwdin's projections, Bi's p orbital along the axis of Vzz holds 1.28 electrons, and the two across it 1.26 each on average. These counts move charge from anions to cations, so they compare only between sites with like neighbours, and to about 0.03 electron. In our tests an imbalance of under 0.2 electron followed the gradient poorly.", "At Ti, Pd and Si, a coarser mesh of k-points may change the gradient by up to a quarter, or by 0.04 × 10²¹ V/m² where it is small.", "Where the asymmetry is near 1, Vzz's sign and axis say little.", "The remaining notes are on the crystal's structure and ground state.", "DFT often gives a metal weak moments that the real one lacks, so this one's may not be real."]}, "run_times": {"this_property": ["Our DFT code, r²SCAN single point with electric field gradients, 2 runs (30 atoms, spin-polarised, 800 eV cutoff): 2.4 min (90 k-points) and 4.8 min (180 k-points) on 16 vCPUs (AMD EPYC).", "Our DFT code, r²SCAN single point (30 atoms, 160 k-points, spin-polarised): 2.2 min on 16 vCPUs (AMD EPYC).", "Together these used 2.5 vCPU-hours."]}}